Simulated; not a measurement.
{"formula": "Mg2Ti3O8", "space_group": "P6_3mc", "property": "orbital make-up of the electronic states", "method": {"name": "r²SCAN, with Löwdin's projections of the states", "program": "our DFT code", "known_error": "In our tests on 61 crystals, our DFT code and VASP agreed within 0.05 eV on a centre and 1 point on a share nine times in ten, but another choice of orbitals often changes a share by 10 to 60% of itself, and typically moves a centre by 0.1 eV, or by 0.3 for an early metal's d and 0.7 for a metal's p."}, "notes": ["Our DFT code projects the states on free atoms' orbitals, made orthogonal by Löwdin's method, and our own script averages over energy, so counts and shares are approximate.", "A shell's centre is the mean energy of the middle 80% of its filled states, over all its element's atoms, and its marks are the means around their 10% and 90% points. Its count includes its share of the bonds, so a formally empty shell has one too.", "What a shell has below the lowest energy that is counted, as in the 2s bands of N, O and F, is left out, so its count can be short.", "Energies are from the valence-band top, and states are counted down to −12 eV. A shell may have gaps between its marks, so its centre is a mean and needn't be a level. Weight in a distant band can pull a mark far out, and the centre too.", "The shares of the highest filled and the lowest empty state are means over any states that are degenerate with them. Those within 0.3 eV can differ, since a flatter band nearby can outweigh that state.", "The rest of the states lies in shells that aren't named, such as most elements' outer s, or in no orbital, as between the atoms. Most metals' empty p shells aren't projected on, so their neighbours' counts and shares take in part of that weight.", "The remaining notes are on the crystal's structure and ground state.", "In a wide-gap oxide of Ti, V, Nb, Ta, Mo or W, the gap in r²SCAN is typically 0 to 15% below the measured edge of absorption, by our tests."], "caution": "The crystal's structure or ground state is in some doubt; see the notes after the results.", "structure": {"cell": {"a": 5.915, "c": 9.341}, "sites": [["Mg", "2b", "1/3", "2/3", 0], ["Mg", "2b", "1/3", "2/3", 0.3931], ["Ti", "6c", 0.1628, 0.8372, 0.6726], ["O", "2a", 0, 0, 0.0649], ["O", "2b", "1/3", "2/3", 0.7856], ["O", "6c", 0.1634, 0.8366, 0.2713], ["O", "6c", 0.4811, 0.5189, 0.5503]], "relaxed_in": "r²SCAN", "starting_structure": "a calculated one from the Materials Project"}, "values": {"filled_shells": {"Ti 3d": {"electrons_per_atom": 1.9, "centre_eV": -3.0, "lower_mark_eV": -4.3, "upper_mark_eV": -1.3}, "O 2p": {"electrons_per_atom": 5.0, "centre_eV": -2.08, "lower_mark_eV": -3.9, "upper_mark_eV": -0.4}}, "shares_within_0.3_eV_of_the_valence_band_top_percent": {"O 2p": 96, "Ti 3d": 3, "the rest": 2}, "shares_within_0.3_eV_of_the_conduction_band_bottom_percent": {"Ti 3d": 84, "O 2p": 13, "the rest": 3}, "shares_of_the_highest_filled_state_percent": {"O 2p": 96, "Ti 3d": 2, "the rest": 2}, "shares_of_the_lowest_empty_state_percent": {"Ti 3d": 87, "O 2p": 11, "the rest": 2}}, "ground_state": {"method": "r²SCAN", "program": "our DFT code", "energy_above_hull_meV_per_atom": 48, "magnetic_order": "none"}, "notes_on_the_results": {"notes": ["The remaining notes are on the crystal's structure and ground state.", "Learned potentials relaxed some other structures of this formula and put them higher, and DFT didn't calculate them, so one may still be lower."]}, "run_times": {"this_property": ["Our DFT code, r²SCAN single point with density of states (26 atoms, 75 k-points, 726-point k-mesh for the density of states): 30 s on 16 vCPUs (AMD EPYC)."]}}